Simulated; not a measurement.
{"formula": "Rb2SrThO4", "space_group": "P2/m", "property": "electric field gradients and quadrupole couplings", "method": {"name": "r²SCAN", "program": "dft", "known_error": "In our tests on 74 crystals, 83 quadrupole couplings of various elements lay typically 10% from the measured ones, and within 25% four times in five, though small ones can be far off."}, "notes": ["The gradients are for atoms at rest. Vzz is the tensor's principal value of largest size. A coupling is the size of eQVzz/h, for the isotope's tabulated quadrupole moment Q (Stone, IAEA, INDC(NDS)-0833, 2021). A site's number counts its element's sites in the structure's order.", "Spin–orbit coupling is left out, which can move the gradients at and beside Th. In our tests it moved some heavy elements' by next to nothing, and Bi's in Bi₂Se₃ by over half.", "We haven't compared a gradient at Th with measurement, so the known error doesn't cover it.", "The remaining notes are on the crystal's structure and ground state.", "The gap in r²SCAN is typically 20 to 30% too narrow, by our tests.", "With spin–orbit coupling a gap in r²SCAN is usually too narrow, so it needn't be nearer the real one than the gap without."], "caution": "Some of these results are doubtful; see the notes after them.", "structure": {"cell": {"a": 6.417, "b": 3.723, "c": 6.887, "beta": 108.28}, "sites": [["Rb", "1a", 0, 0, 0], ["Rb", "1e", 0.5, 0.5, 0], ["Sr", "1f", 0, 0.5, 0.5], ["Th", "1g", 0.5, 0, 0.5], ["O", "2m", 0.2577, 0, 0.6813], ["O", "2n", 0.2925, 0.5, 0.3164]], "relaxed_in": "r²SCAN", "starting_structure": "a calculated one from the Alexandria database"}, "values": {"sites": {"Rb1": {"Vzz_1e21_V_per_m2": -6.67, "asymmetry": 0.17, "Vzz_axis": "at 43° to its shortest bond (to O)", "isotope": "87Rb", "quadrupole_coupling_size_MHz": 21.5, "highest_NQR_line_MHz": 10.8}, "Rb2": {"Vzz_1e21_V_per_m2": -11.0, "asymmetry": 0.33, "Vzz_axis": "at 40° to its shortest bond (to O)", "isotope": "87Rb", "quadrupole_coupling_size_MHz": 35.5, "highest_NQR_line_MHz": 18.1}, "Sr": {"Vzz_1e21_V_per_m2": 9.58, "asymmetry": 0.29, "isotope": "87Sr", "quadrupole_coupling_size_MHz": 70.6, "highest_NQR_line_MHz": 11.7}, "Th": {"Vzz_1e21_V_per_m2": 52.9, "asymmetry": 0.12, "isotope": "229Th", "quadrupole_coupling_size_MHz": 3979, "highest_NQR_line_MHz": 1190}, "O1": {"Vzz_1e21_V_per_m2": 1.14, "asymmetry": 0.61, "isotope": "17O", "quadrupole_coupling_size_MHz": 0.705, "highest_NQR_line_MHz": 0.199}, "O2": {"Vzz_1e21_V_per_m2": -0.83, "asymmetry": 0.93, "isotope": "17O", "quadrupole_coupling_size_MHz": 0.514, "highest_NQR_line_MHz": 0.138}}}, "ground_state": {"method": "r²SCAN", "program": "dft", "energy_above_hull_meV_per_atom": 0, "magnetic_order": "none"}, "notes_on_the_results": {"notes": ["Where the asymmetry is near 1, Vzz's sign and axis say little."]}, "run_times": {"this_property": ["r²SCAN single point with electric field gradients (8 atoms, 240 k-points): 7 s on 4 vCPUs (AMD EPYC)."]}}